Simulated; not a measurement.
{"material": "amorphous SiO₂/largely crystalline HfO₂ with an oxide layer of Al, at 10.9×10¹⁴ cations/cm²", "family": "thinner and thicker dipole layers between amorphous silica and largely crystalline hafnia", "design": {"dopant": "Al", "codopant": null, "share": 50, "cations": 12}, "added_cations_1e14_per_cm2": {"Al": 10.88}, "method": "Learned potentials made this structure. NEP89 quenched the two films, and PET-MAD relaxed them, and then, with every mass set to 25 u, melted the middle of the stack at 5000 K, held it at 3200 K for 4.5 ps, cooled it to 1400 K in 9 ps and then to 100 K, and relaxed it. r²SCAN at 500 eV (PAW, Γ point, dipole correction) then relaxed it for up to 12 steps, towards 0.12 eV/Å. Atoms tagged 0 stayed where the potentials put them, and those tagged 2 moved as one body. The undoped stacks' and crystalline oxides' values were calculated beforehand in the DFT code, with the same PAW files. A threshold shift is the vacuum step of a blank, which is the same stack with a layer of HfO₂, less this stack's. The blank's layer has as many cations as this one. What HSE06 adds to the blank is taken from a blank with eight. No cell was tested for whether bonds still join the silica to the hafnia.", "check_against_measurements": "At this dose the method failed its check. With La, Al and Y, mean shifts from the blank were 0.37 V off, where predicting no shift gives 0.29, though the three came out in the measured order. From the stack with no layer, which wasn't the check's zero, they were 0.20 V off. The measured values were interpolated or scaled from other doses, and the other elements and quantities are unchecked at this one. Measured with Al alone, in other stacks: +40 mV for each 10¹⁴/cm² (Suarez-Segovia et al., IEEE Electron Device Letters), and +0.12 V for 0.56 nm of its oxide (Zheng et al., IEEE Transactions on Electron Devices, 2022).", "limits": "There is no silicon channel, gate metal or fixed charge, and the layer was put at the interface by hand. The potentials have no explicit long-range electrostatics. PET-MAD's energies favour large dipoles more than r²SCAN's do, so it probably exaggerates differences between layers. The slab's free faces can set its gap. The melt's height is fixed by an assumed volume for each oxide, which the added thickness mostly repeats.", "note": "This is one small glass. Its step scatters from glass to glass by 0.6 to 1.2 V, depending on the layer, so only the mean of many is a prediction. A state's shares are as the DFT code divides it among the atoms, and another division would give other shares.", "zero_of_the_shifts": "The blank only adds HfO₂ to HfO₂, which should shift nothing, yet its vacuum step lies 0.41 ± 0.05 V from that of the stack with no layer, for an unknown cause. So the zero of these shifts is unsure by about that much, and those from the blank were mostly more negative than the measured ones.", "threshold_shift_of_all_cells_V": {"mean": 0.295, "standard_error": 0.088, "cells": 125, "mean_from_the_stack_with_no_layer": 0.718}, "r2SCAN": {"vacuum_step_hafnia_less_silica_eV": -2.058, "slab_gap_eV": 3.972, "highest_filled_state_shares": {"Si": 0.0, "O": 0.94, "Hf": 0.01, "Al": 0.05}, "lowest_empty_state_shares": {"Si": 0.0, "O": 0.39, "Hf": 0.61, "Al": 0.0}, "threshold_shift_V": 0.534, "largest_force_left_eV_per_angstrom": 0.883, "dopants": {"Al": {"effective_coordination_number": 4.1, "oxygen_bond_angstrom": 1.81, "share_of_its_oxygens_on_Si": 0.33, "share_of_its_oxygens_on_Hf": 0.55}}, "Si_O_Si_bridges": 43, "oxygens_on_one_Si": 10, "O_O_bonds": 0}, "structure_from_the_learned_potentials": {"cell_angstrom": [10.5, 10.5, 29.0], "elements": "Si O O O O O O O O O Si Si O Si O O O O O Si O O Si Si Si O O Si O O O O O Si Si Si Si O O O Si O Si O O Si O Si O O O O O O O Si Si O O Si O Si Si O O Si O O O O O Si Hf Hf O Hf Hf O O O Hf O Hf O O O O O O O O O O O Hf Hf O O O O O O O O O O O Hf O O O Hf O Hf Hf O Hf O O Hf O Hf Hf O O Hf O O Hf O O Hf Hf O Hf O O O Hf O Hf O O Hf O Al Al Al O Al O O Al O Al O Al O Al Al O O Al O O O O O O Al O O Al O", "tags": "010010000000111110100001100110100011110101010110101010110010011000011110111212122212222222211122112221121221121212111212122211122111212111121221111111111111111111111111111111", "positions_angstrom": [[1.001, 0.464, 6.047], [0.777, 9.268, 9.729], [0.733, 9.462, 5.421], [10.414, 1.648, 5.706], [2.762, 8.796, 11.404], [9.079, 9.995, 8.384], [3.467, 5.588, 7.26], [7.79, 6.24, 5.059], [2.524, 7.428, 5.434], [0.857, 7.606, 7.372], [3.625, 1.691, 6.511], [9.263, 5.832, 5.642], [7.76, 2.338, 9.931], [4.129, 9.598, 11.43], [4.004, 2.197, 14.155], [7.443, 3.993, 12.257], [7.739, 5.98, 14.244], [1.061, 4.887, 7.609], [8.833, 1.269, 12.226], [0.24, 6.236, 8.002], [2.949, 3.075, 6.998], [9.174, 3.035, 7.739], [0.988, 7.881, 5.77], [8.823, 7.0, 13.453], [4.214, 3.505, 10.295], [4.939, 6.402, 5.111], [7.831, 2.153, 5.681], [10.37, 1.214, 11.679], [0.031, 6.336, 9.605], [4.55, 7.909, 7.191], [4.788, 2.166, 9.629], [6.599, 3.22, 7.739], [0.977, 0.293, 7.653], [2.572, 4.368, 7.872], [6.94, 4.982, 10.976], [0.045, 10.471, 8.942], [0.175, 6.265, 11.245], [7.426, 8.96, 10.234], [10.41, 6.859, 5.049], [5.345, 8.612, 11.864], [3.802, 6.824, 6.226], [7.82, 4.798, 9.604], [9.294, 2.764, 6.115], [6.87, 6.512, 11.499], [5.089, 1.95, 5.843], [6.339, 7.88, 10.808], [3.022, 4.136, 9.408], [7.906, 3.385, 8.716], [0.707, 2.437, 12.262], [3.947, 0.714, 7.744], [3.823, 0.388, 12.342], [9.305, 6.053, 7.266], [10.416, 1.182, 10.018], [6.349, 5.993, 7.221], [1.251, 5.145, 11.594], [4.334, 1.882, 12.608], [7.565, 9.588, 8.715], [6.233, 4.165, 5.284], [0.582, 7.711, 11.821], [6.339, 5.727, 5.614], [6.504, 0.295, 8.489], [4.998, 0.71, 8.946], [1.18, 9.074, 11.286], [2.498, 0.951, 5.599], [7.126, 8.416, 7.696], [6.422, 2.822, 6.152], [9.533, 4.225, 5.39], [9.288, 6.122, 12.104], [5.571, 7.279, 9.496], [3.438, 3.069, 11.745], [4.518, 10.069, 9.946], [5.906, 7.376, 7.926], [1.922, 2.892, 19.774], [9.128, 2.751, 19.832], [4.807, 9.997, 16.011], [8.959, 7.0, 23.522], [5.335, 8.045, 19.886], [1.955, 8.255, 21.938], [3.693, 9.402, 20.285], [1.958, 0.28, 22.132], [3.708, 9.667, 22.421], [5.457, 8.255, 21.94], [9.784, 2.221, 16.054], [0.211, 5.851, 23.945], [3.707, 3.044, 23.892], [8.958, 5.528, 22.136], [0.208, 8.29, 23.894], [5.456, 3.004, 21.936], [7.204, 3.043, 23.892], [7.207, 8.293, 23.897], [3.709, 0.604, 23.946], [2.284, 7.155, 15.686], [3.78, 3.706, 20.235], [3.797, 6.814, 19.827], [3.708, 4.416, 22.421], [0.208, 9.665, 22.424], [1.22, 6.952, 18.381], [6.932, 6.957, 19.384], [0.208, 3.042, 23.89], [7.207, 0.603, 23.951], [1.958, 3.005, 21.936], [7.084, 9.391, 20.376], [0.189, 4.124, 20.304], [3.708, 5.853, 23.948], [5.527, 9.193, 18.172], [8.957, 8.255, 21.94], [5.46, 0.279, 22.132], [0.591, 0.011, 18.591], [5.821, 2.032, 12.094], [5.457, 5.53, 22.133], [0.446, 5.149, 16.252], [7.207, 9.666, 22.426], [0.157, 1.488, 20.005], [1.959, 7.0, 23.52], [5.614, 3.138, 19.649], [9.943, 6.88, 14.619], [6.972, 0.242, 18.663], [8.957, 0.279, 22.137], [8.54, 5.685, 17.202], [5.458, 1.751, 23.52], [9.348, 6.27, 19.502], [8.958, 1.751, 23.521], [5.457, 7.001, 23.522], [7.206, 5.854, 23.946], [5.084, 1.248, 19.031], [3.871, 0.199, 17.783], [8.425, 9.276, 18.274], [0.208, 0.603, 23.946], [1.959, 1.752, 23.519], [9.545, 0.847, 17.624], [0.228, 9.133, 20.087], [2.237, 7.971, 19.836], [7.206, 4.416, 22.421], [1.767, 4.081, 18.322], [0.209, 4.416, 22.42], [7.504, 9.039, 15.838], [7.373, 4.281, 20.132], [0.152, 9.146, 16.915], [8.732, 8.057, 19.83], [1.96, 5.53, 22.129], [0.097, 5.177, 18.257], [3.704, 8.294, 23.891], [8.957, 3.005, 21.937], [5.621, 1.441, 15.452], [8.884, 3.763, 14.987], [7.384, 4.28, 14.115], [1.721, 3.785, 12.51], [2.83, 2.91, 15.467], [3.845, 1.819, 16.599], [9.284, 5.539, 15.589], [7.384, 1.749, 19.874], [1.177, 2.23, 15.841], [5.852, 8.497, 16.383], [2.378, 9.18, 18.029], [7.493, 2.203, 11.632], [0.614, 10.325, 12.134], [7.934, 9.915, 14.227], [3.506, 4.534, 16.125], [1.469, 7.985, 16.908], [2.057, 5.464, 15.469], [5.517, 6.782, 16.412], [2.25, 1.159, 18.688], [5.221, 5.019, 16.401], [9.178, 0.387, 15.162], [9.475, 3.364, 17.963], [5.398, 4.528, 10.638], [6.902, 1.25, 16.966], [6.613, 0.534, 14.076], [8.301, 8.514, 13.224], [9.019, 9.764, 16.605], [5.936, 4.461, 18.05], [2.073, 4.173, 14.175], [7.459, 5.441, 18.611], [6.07, 3.793, 15.208]]}, "structure_after_r2SCAN": {"cell_angstrom": [10.5, 10.5, 29.0], "elements": "Si O O O O O O O O O Si Si O Si O O O O O Si O O Si Si Si O O Si O O O O O Si Si Si Si O O O Si O Si O O Si O Si O O O O O O O Si Si O O Si O Si Si O O Si O O O O O Si Hf Hf O Hf Hf O O O Hf O Hf O O O O O O O O O O O Hf Hf O O O O O O O O O O O Hf O O O Hf O Hf Hf O Hf O O Hf O Hf Hf O O Hf O O Hf O O Hf Hf O Hf O O O Hf O Hf O O Hf O Al Al Al O Al O O Al O Al O Al O Al Al O O Al O O O O O O Al O O Al O", "tags": "010010000000111110100001100110100011110101010110101010110010011000011110111212122212222222211122112221121221121212111212122211122111212111121221111111111111111111111111111111", "positions_angstrom": [[1.001, 0.464, 6.047], [0.765, 9.13, 9.669], [0.733, 9.462, 5.421], [10.414, 1.648, 5.706], [2.92, 8.711, 11.191], [9.079, 9.995, 8.384], [3.467, 5.588, 7.26], [7.79, 6.24, 5.059], [2.524, 7.428, 5.434], [0.857, 7.606, 7.372], [3.625, 1.691, 6.511], [9.263, 5.832, 5.642], [7.871, 2.342, 9.961], [4.228, 9.569, 11.44], [4.421, 2.277, 13.991], [7.568, 3.911, 12.176], [8.159, 6.095, 14.211], [1.061, 4.887, 7.609], [9.02, 0.961, 12.02], [0.24, 6.236, 8.002], [2.949, 3.075, 6.998], [9.174, 3.035, 7.739], [0.988, 7.881, 5.77], [9.066, 7.24, 13.35], [4.254, 3.494, 10.23], [4.939, 6.402, 5.111], [7.831, 2.153, 5.681], [10.608, 1.048, 11.593], [0.031, 6.306, 9.596], [4.55, 7.909, 7.191], [4.852, 2.289, 9.404], [6.599, 3.22, 7.739], [0.977, 0.293, 7.653], [2.572, 4.368, 7.872], [6.966, 4.925, 10.947], [0.074, 10.38, 8.91], [0.277, 6.148, 11.195], [7.464, 8.938, 10.22], [10.41, 6.859, 5.049], [5.443, 8.583, 11.866], [3.802, 6.824, 6.226], [7.802, 4.807, 9.556], [9.294, 2.764, 6.115], [6.968, 6.461, 11.49], [5.089, 1.95, 5.843], [6.414, 7.83, 10.801], [3.044, 4.178, 9.41], [7.906, 3.385, 8.716], [0.802, 2.266, 12.337], [3.947, 0.714, 7.744], [3.873, 0.258, 12.48], [9.305, 6.053, 7.266], [10.635, 1.127, 9.968], [6.349, 5.993, 7.221], [1.222, 4.91, 11.482], [4.449, 1.765, 12.48], [7.565, 9.588, 8.715], [6.233, 4.165, 5.284], [0.863, 7.53, 11.77], [6.339, 5.727, 5.614], [6.504, 0.295, 8.489], [5.022, 0.764, 8.919], [1.335, 8.915, 11.169], [2.498, 0.951, 5.599], [7.126, 8.416, 7.696], [6.422, 2.822, 6.152], [9.533, 4.225, 5.39], [9.463, 6.139, 12.156], [5.599, 7.263, 9.507], [3.467, 2.875, 11.605], [4.589, 10.229, 10.035], [5.906, 7.376, 7.926], [2.735, 2.837, 19.165], [9.937, 2.635, 19.215], [5.455, 10.162, 15.547], [9.819, 6.916, 22.881], [6.202, 8.019, 19.25], [2.815, 8.171, 21.296], [4.541, 9.338, 19.617], [2.818, 0.196, 21.491], [4.568, 9.583, 21.78], [6.317, 8.171, 21.298], [10.319, 2.206, 15.661], [1.071, 5.767, 23.304], [4.567, 2.96, 23.251], [9.818, 5.444, 21.495], [1.068, 8.206, 23.253], [6.316, 2.92, 21.295], [8.064, 2.959, 23.25], [8.067, 8.209, 23.256], [4.569, 0.52, 23.305], [2.922, 7.234, 14.814], [4.604, 3.614, 19.624], [4.663, 6.797, 19.174], [4.568, 4.332, 21.78], [1.068, 9.581, 21.783], [2.275, 6.884, 17.534], [7.869, 6.828, 19.058], [1.068, 2.958, 23.249], [8.067, 0.519, 23.309], [2.818, 2.921, 21.295], [7.993, 9.371, 19.719], [1.01, 4.05, 19.681], [4.568, 5.769, 23.307], [6.424, 9.213, 17.605], [9.817, 8.171, 21.298], [6.32, 0.195, 21.491], [1.369, 0.02, 17.946], [5.824, 1.831, 11.714], [6.317, 5.446, 21.492], [1.044, 5.376, 15.72], [8.067, 9.582, 21.785], [0.999, 1.462, 19.4], [2.819, 6.916, 22.878], [6.425, 2.966, 19.091], [10.116, 7.429, 14.62], [7.995, 0.178, 17.96], [9.817, 0.195, 21.496], [9.329, 5.784, 17.043], [6.318, 1.667, 22.878], [10.973, 6.553, 19.23], [9.818, 1.667, 22.88], [6.317, 6.917, 22.881], [8.066, 5.77, 23.305], [5.995, 1.093, 18.6], [4.688, 0.178, 17.398], [9.304, 8.974, 17.557], [1.068, 0.519, 23.305], [2.819, 1.668, 22.878], [10.043, 0.78, 17.249], [1.1, 9.209, 19.453], [3.037, 7.889, 19.144], [8.066, 4.332, 21.78], [2.532, 3.968, 17.646], [1.069, 4.332, 21.779], [8.034, 9.298, 15.34], [8.192, 4.152, 19.531], [1.048, 9.266, 16.232], [9.648, 7.942, 19.208], [2.82, 5.446, 21.488], [0.973, 5.212, 17.772], [4.564, 8.21, 23.25], [9.817, 2.921, 21.296], [6.228, 1.804, 15.169], [9.446, 3.897, 14.696], [7.918, 4.388, 13.897], [1.866, 3.615, 12.387], [3.333, 2.964, 15.343], [4.568, 2.016, 16.424], [9.823, 5.722, 15.326], [8.253, 1.606, 19.335], [1.74, 2.106, 15.664], [6.468, 8.64, 15.852], [3.203, 9.163, 17.413], [7.551, 2.044, 11.657], [0.813, 10.16, 12.058], [8.471, 10.298, 13.625], [4.072, 4.68, 15.689], [2.342, 8.062, 16.178], [2.665, 5.538, 14.943], [6.073, 6.929, 16.057], [3.064, 1.065, 18.24], [5.739, 5.186, 16.05], [9.857, 0.4, 14.666], [10.248, 3.399, 17.398], [5.399, 4.515, 10.71], [7.612, 1.599, 16.55], [7.282, 1.12, 13.654], [8.548, 8.675, 12.843], [9.82, 9.445, 15.835], [6.552, 4.522, 17.583], [2.468, 4.077, 13.93], [8.044, 5.341, 18.144], [6.57, 3.944, 14.927]]}, "run_times": ["melt and quench of 2 cells with the learned potential PET-MAD, 64 runs (174 atoms): 3,056 to 6,190 s each on 4 vCPUs (AMD EPYC).", "r²SCAN relaxation, 128 runs (174 atoms): 103 to 1,002 s each on 16 vCPUs (AMD EPYC, Intel Xeon).", "HSE06 single point, 4 runs (174 atoms): 357 to 930 s each on 16 vCPUs (AMD EPYC, Intel Xeon)."]}